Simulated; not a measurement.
{"property": "how strain changes a point defect's energies", "host": "L1₂ Al3Sc", "formula": "Al3Sc", "defect": "In on a site of Sc", "symbol": "In_Sc", "method": "Plane-wave PAW DFT, in a supercell of 108 sites with 6×6×6 k-points, Methfessel–Paxton smearing of 0.2 eV and the defect's own symmetry, at 0 K and without vibrations, dispersion or spin–orbit coupling. It started on that site and was rattled and relaxed, and no other site was searched. PBEsol relaxed the atoms to 0.005 eV/Å without strain, and to 0.01 at each strain of the series. r²SCAN and RPBE each moved the atoms again, without strain. Each method has its own lattice and elastic constants, and its cutoff's middle is 390 eV in PBEsol, 450 eV in r²SCAN and 390 eV in RPBE. Each relaxed cell was searched for lower electronic states of that symmetry. A strained one starts from the unstrained structure and magnetic order, so another form may come lower under strain. Dipoles come from the stress less the perfect supercell's, averaged over the defect's own symmetry.", "known_error": "On about 4×4×4 k-points the main method (PBEsol, or RPBE in Fe, Co and Ni) missed 63 measured volumes of solutes and vacancies in elemental metals by just over 25% of their mean size on average, with every clear sign right, which narrowly fails a mark that was set beforehand. It was worst in iron and for both vacancies that were checked, whose contractions came out about twice the measured ones. No compound was checked. The series' departures from straight lines depend on the k-mesh, and are unsure.", "definitions": "Strain and stress are positive in tension. The conventional cell's a lies along x and its b in the plane of x and y, and tensors are listed as xx, yy, zz, yz, xz and xy. The elastic dipole is minus the formation energy's slope in the strain, with the atoms' chemical potentials fixed. The relaxation volume is that energy's slope in the pressure, where 1 Å³ is 6.24 meV/GPa. It's the crystal's change of volume at a fixed number of sites. An atom's listed neighbours are only its nearest, and may leave out bonds that are over about a tenth longer. Under biaxial strain the crystal is a film on the named plane with a free face, and under uniaxial stress a bar along the named direction with free sides, both by linear elasticity.", "notes": [], "host_crystal": {"space_group": "Pm-3m", "a_b_c_Å": {"PBEsol": [4.071, 4.071, 4.071], "r²SCAN": [4.086, 4.086, 4.086], "RPBE": [4.138, 4.138, 4.138]}, "volume_per_atom_Å3": {"PBEsol": 16.87, "r²SCAN": 17.06, "RPBE": 17.71}, "bulk_modulus_GPa": {"PBEsol": 92, "r²SCAN": 94, "RPBE": 83}, "elastic_constants_in_PBEsol_GPa": {"C11": 192, "C12": 42, "C44": 78}}, "structure_in_PBEsol": {"point_group_within_0.04_Å": "m-3m", "in_words": "One In has 12 Al at 2.91 Å, and lies on a site of Sc, which in the perfect crystal has 12 neighbours at a mean 2.88 Å.", "nearest_atoms_Å": ["In 0.00 0.00 0.00", "Al 0.00 2.06 2.06", "Al 2.06 0.00 2.06", "Al 2.06 2.06 0.00", "Al 0.00 -2.06 -2.06", "Al -2.06 -2.06 0.00", "Al 0.00 2.06 -2.06", "Al 2.06 0.00 -2.06", "Al -2.06 0.00 2.06", "Al -2.06 2.06 0.00", "Al -2.06 0.00 -2.06", "Al 0.00 -2.06 2.06", "Al 2.06 -2.06 0.00"]}, "Bader_charges_and_volumes_in_PBEsol": "In -0.44 e and 21.5 Å³; the perfect host's Al -0.36 e and 18.4 Å³; the perfect host's Sc +1.09 e and 12.2 Å³", "elastic_dipole_eV": {"PBEsol": [5.5, 5.5, 5.5, 0.0, 0.0, 0.0], "r²SCAN": [5.1, 5.1, 5.1, 0.0, 0.0, 0.0], "RPBE": [5.4, 5.4, 5.4, 0.0, 0.0, 0.0]}, "relaxation_volume_Å3": {"PBEsol": 9.7, "r²SCAN": 8.6, "RPBE": 10.5}, "slopes_of_the_formation_energy": {"meV_per_%_of_biaxial_strain": {"(0 0 1)": {"PBEsol": -87, "r²SCAN": -80, "RPBE": -85}}, "meV_per_%_of_strain_under_uniaxial_stress": {"[1 0 0]": {"PBEsol": -36, "r²SCAN": -33, "RPBE": -35}}}, "agreement_of_the_methods": "Each of the defect's volumes and slopes has 3 methods. Of the 3 that aren't close to zero, they agree on every sign, and their range is a median 7% of the largest size.", "series_in_PBEsol": {"hydrostatic_pressure": {"volume_change_%": [-1.5, 0.0, 1.5], "pressure_GPa": [1.42, 0.0, -1.33], "defect": {"change_in_formation_energy_meV": [84, 0, -83], "mean_distance_from_In_to_its_12_nearest_Al_Å": [2.893, 2.907, 2.922]}}, "biaxial_strain_on_(0 0 1)": {"strain_%": [-2.0, -1.0, 0.0, 1.0, 2.0], "stress_GPa": [-4.75, -2.26, 0.0, 2.05, 3.88], "volume_change_per_unit_strain": 1.56, "defect": {"change_in_formation_energy_meV": [161, 84, 0, -89, -181], "mean_distance_from_In_to_its_12_nearest_Al_Å": [2.877, 2.892, 2.907, 2.922, 2.937]}}, "uniaxial_stress_along_[1 0 0]": {"strain_%": [-1.0, 0.0, 1.0], "stress_GPa": [-1.79, 0.0, 1.74], "volume_change_per_unit_strain": 0.64, "defect": {"change_in_formation_energy_meV": [34, 0, -37], "mean_distance_from_In_to_its_12_nearest_Al_Å": [2.901, 2.907, 2.913]}}}, "run_times": ["PBEsol relaxation, in the DFT code (108 atoms): 28 s on 32 vCPUs (Intel Xeon).", "PBEsol relaxation and search for lower states of the perfect supercell, in the DFT code (108 atoms): 32 s on 32 vCPUs (AMD EPYC).", "PBEsol relaxation and search for lower states, in the DFT code (108 atoms): 86 s on 32 vCPUs (AMD EPYC).", "PBEsol relaxations and searches for lower states under strain of the perfect supercell, in the DFT code, 3 runs (108 atoms): 64 to 221 s each on 32 vCPUs (AMD EPYC).", "PBEsol relaxations and searches for lower states under strain, in the DFT code, 3 runs (108 atoms): 145 to 825 s each on 32 vCPUs (AMD EPYC, Intel Xeon).", "r²SCAN relaxation and search for lower states of the perfect supercell, in the DFT code (108 atoms): 53 s on 32 vCPUs (AMD EPYC).", "r²SCAN relaxation and search for lower states, in the DFT code (108 atoms): 122 s on 32 vCPUs (AMD EPYC).", "RPBE relaxation and search for lower states of the perfect supercell, in the DFT code (108 atoms): 46 s on 32 vCPUs (AMD EPYC).", "RPBE relaxation and search for lower states, in the DFT code (108 atoms): 220 s on 32 vCPUs (Intel Xeon)."]}